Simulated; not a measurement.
{"formula": "V4O3F9", "space_group": "P1", "property": "orbital make-up of the electronic states", "method": {"name": "r²SCAN+U (U = 1 eV on V), with Löwdin's projections of the states", "program": "our DFT code", "known_error": "In our tests on eleven compounds of Cr to Ni, VASP's U, which acts on other orbitals than our DFT code's, gave the d states 1 to 9 points more of the valence edge, in one made the lowest empty state another band's, and moved the d states' centre up by up to 0.4 eV and the anion's p down by up to 0.6 in the five where those were compared, while another choice of orbitals often changes a share by 10 to 60% of itself."}, "notes": ["Our DFT code projects the states on free atoms' orbitals, made orthogonal by Löwdin's method, and our own script averages over energy, so counts and shares are approximate.", "A shell's centre is the mean energy of the middle 80% of its filled states, over all its element's atoms, and its marks are the means around their 10% and 90% points. Its count includes its share of the bonds, so a formally empty shell has one too.", "What a shell has below the lowest energy that is counted, as in the 2s bands of N, O and F, is left out, so its count can be short.", "Energies are from the valence-band top, and states are counted down to −12 eV. A shell may have gaps between its marks, so its centre is a mean and needn't be a level. Weight in a distant band can pull a mark far out, and the centre too.", "The U lowers the filled states of the shell that it acts on and raises the empty ones, so these figures depend on its size.", "The shares of the highest filled and the lowest empty state are means over any states that are degenerate with them. Those within 0.3 eV can differ, since a flatter band nearby can outweigh that state.", "The rest of the states lies in shells that aren't named, such as most elements' outer s, or in no orbital, as between the atoms. Most metals' empty p shells aren't projected on, so their neighbours' counts and shares take in part of that weight.", "The remaining notes are on the crystal's structure and ground state.", "In our tests on five chlorides and bromides, the gap in r²SCAN with a U was up to 1.5 eV too narrow. We have tested no fluoride, whose gap may be several eV too narrow.", "r²SCAN+U can choose the wrong magnetic order, or give one to a crystal that really has none."], "caution": "The crystal's structure or ground state is in some doubt; see the notes after the results.", "structure": {"cell": {"a": 5.133, "b": 5.284, "c": 17.05, "alpha": 83.16, "beta": 81.38, "gamma": 61.2}, "sites": [["V", "1a", 0, 0, 0], ["V", "1a", 0.0985, 0.1162, 0.6219], ["V", "1a", 0.2347, 0.2981, 0.2486], ["V", "1a", 0.3578, 0.4171, 0.8783], ["V", "1a", 0.4715, 0.5254, 0.5003], ["V", "1a", 0.5667, 0.6566, 0.1251], ["V", "1a", 0.7471, 0.7857, 0.7478], ["V", "1a", 0.8443, 0.9311, 0.3798], ["O", "1a", 0.1942, 0.8552, 0.5629], ["O", "1a", 0.2524, 0.8364, 0.084], ["O", "1a", 0.2576, 0.6934, 0.9338], ["O", "1a", 0.4224, 0.4714, 0.2107], ["O", "1a", 0.7502, 0.1956, 0.437], ["O", "1a", 0.9267, 0.9678, 0.7109], ["F", "1a", -0.0015, 0.449, 0.6877], ["F", "1a", 0.0144, 0.0659, 0.2877], ["F", "1a", 0.2102, 0.2149, 0.9613], ["F", "1a", 0.2443, 0.682, 0.4107], ["F", "1a", 0.2467, 0.3295, 0.5409], ["F", "1a", 0.4481, 0.0782, 0.816], ["F", "1a", 0.4568, 0.1038, 0.3388], ["F", "1a", 0.4773, 0.9395, 0.6654], ["F", "1a", 0.5097, 0.9498, 0.192], ["F", "1a", 0.5175, 0.56, 0.7861], ["F", "1a", 0.6995, 0.72, 0.4612], ["F", "1a", 0.7008, 0.3673, 0.5892], ["F", "1a", 0.7122, 0.3201, 0.0615], ["F", "1a", 0.7497, 0.1788, 0.9094], ["F", "1a", 0.7809, 0.7983, 0.0407], ["F", "1a", 0.9366, 0.5914, 0.3156], ["F", "1a", 0.9699, 0.5861, 0.8366], ["F", "1a", 0.971, 0.432, 0.1664]], "relaxed_in": "r²SCAN+U (U = 1 eV on V)", "starting_structure": "a calculated one from the Materials Project"}, "values": {"filled_shells": {"V 3d": {"electrons_per_atom": 2.9, "centre_eV": -3.53, "lower_mark_eV": -6.6, "upper_mark_eV": -0.3}, "O 2p": {"electrons_per_atom": 4.6, "centre_eV": -3.97, "lower_mark_eV": -5.9, "upper_mark_eV": -2.7}, "F 2p": {"electrons_per_atom": 5.6, "centre_eV": -4.93, "lower_mark_eV": -6.7, "upper_mark_eV": -3.4}}, "shares_within_0.3_eV_of_the_valence_band_top_percent": {"V 3d": 80, "F 2p": 15, "O 2p": 4, "the rest": 1}, "shares_within_0.3_eV_of_the_conduction_band_bottom_percent": {"V 3d": 87, "F 2p": 9, "O 2p": 3, "the rest": 1}, "shares_of_the_highest_filled_state_percent": {"V 3d": 80, "F 2p": 14, "O 2p": 4, "the rest": 1}, "shares_of_the_lowest_empty_state_percent": {"V 3d": 88, "F 2p": 7, "O 2p": 4, "the rest": 1}, "other_spins_edge_below_the_valence_band_top_eV": 2.55, "other_spins_edge_above_the_conduction_band_bottom_eV": 1.05, "top_and_bottom_have_opposite_spins": false}, "ground_state": {"method": "r²SCAN+U", "program": "our DFT code", "energy_above_hull_meV_per_atom": 2, "magnetic_order": "ferromagnetic", "kind_of_order_is_decided_in_this_method": false}, "notes_on_the_results": {"notes": ["The remaining notes are on the crystal's structure and ground state.", "The magnetic order is undecided, since the lowest states are too close to rank with confidence.", "The electrons with a U may settle in several states, and this is the lowest that a search found in this cell."]}, "run_times": {"this_property": ["Our DFT code, r²SCAN+U single point with density of states (32 atoms, 147 k-points, 624-point k-mesh for the density of states, spin-polarised): 18 min on 16 vCPUs (Intel Xeon)."]}}